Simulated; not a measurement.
{"formula": "BaCeAgS3", "space_group": "Cmcm", "property": "refractive index and optical absorption", "method": {"name": "r²SCAN+rVV10 by independent particles, moved to HSE06's gap, without excitons, local fields, phonons or spin–orbit coupling", "program": "dft", "known_error": "We have no test on magnets, and in our tests on 54 other crystals with direct gaps over 1.2 eV, it missed the refractive index measured below the gap by 3% on average."}, "notes": ["Spin–orbit coupling, which is left out, splits a partly filled f shell, and may change the gap and this spectrum markedly.", "The onsets share the error of HSE06's gap. We have no test on such magnets, and in our tests on 44 magnetic insulators of 3d metals HSE06 missed the measured gap by 0.7 eV on average.", "The remaining notes are on the crystal's structure and ground state.", "r²SCAN leaves the 4f electron of trivalent Ce at the Fermi level, which can make an insulator a metal. A partly filled 4f shell has several states in r²SCAN, and a calculation can end in one that is up to 0.1 eV per atom above the lowest.", "Beside the open 4f shell of trivalent Ce, Eu or Yb, the gap in r²SCAN+rVV10 usually opens at the 4f levels, and was 4 to 8 times too narrow in our tests on five oxides.", "r²SCAN+rVV10 can choose the wrong magnetic order, or give one to a crystal that really has none."], "caution": "Some of these results are doubtful; see the notes after them.", "values": {"refractive_index_at_long_wavelengths": 2.23, "electronic_permittivity": 4.97, "refractive_index_at_589_nm": 2.3, "refractive_index_at_589_nm_by_polarisation": {"along a": 2.33, "along b": 2.26, "along c": 2.3}, "birefringence_at_long_wavelengths": 0.061, "birefringence_at_589_nm": 0.069, "abbe_number": 24, "onset_of_direct_absorption_at_1_per_μm_eV": 3.18, "onset_above_band_gap_eV": 0.51, "onset_of_direct_absorption_at_10_per_μm_eV": 4.99, "direct_absorption_at_589_nm_per_μm": 0, "efficiency_of_an_ideal_solar_cell_0.5_μm_thick_by_direct_absorption_percent": 2.3}, "structure": {"cell": {"a": 4.219, "b": 13.645, "c": 10.609}, "sites": [["Ag", "4c", 0, 0.4712, 0.25], ["Ba", "4c", 0, 0.7471, 0.25], ["Ce", "4a", 0, 0, 0], ["S", "4c", 0, 0.0786, 0.25], ["S", "8f", 0, 0.3624, 0.0586]], "relaxed_in": "r²SCAN+rVV10", "starting_structure": "a calculated one from the Open Quantum Materials Database"}, "ground_state": {"method": "r²SCAN+rVV10", "program": "dft", "energy_above_hull_meV_per_atom": 0, "magnetic_order": "antiferromagnetic", "kind_of_order_is_decided_in_this_method": false}, "notes_on_the_results": {"notes": ["Every transition is moved up by 2.13 eV, which makes the least direct gap 2.81 eV, as in HSE06. The band gap in HSE06 is 2.67 eV, and without phonons nothing is absorbed between the two.", "The transition across r²SCAN+rVV10's least direct gap is forbidden or nearly so: its Kane energy 2|p|²/m is under 0.01 eV. The first transition at that point whose mean Kane energy is 1 eV or more lies 2.75 eV higher.", "Direct absorption that is under 1 per μm, but can still matter in a thick piece, begins at the least direct gap of 2.81 eV.", "Some polarisation reaches 1 per μm at 3.02 eV, and at 3.87 eV all of them do, a spread of 0.85 eV. By axis, it is first reached at 3.18 eV along a, 3.77 eV along b and 3.02 eV along c. In between, the strongest absorption falls back to 0.80 per μm, at 3.35 eV.", "Up to 10 eV, the mean ε₂, smoothed by 0.1 eV, has a peak of 8.3 at 6.6 eV.", "Sunlight (AM1.5G) offers 4.3 mA/cm² above the band gap of 2.67 eV, of which a film 500 nm thick on a mirror, with no reflection at its front, absorbs 1.1 by direct transitions. With only the radiative loss of a perfect absorber with that gap, a film's efficiency would be 2.3%. That is as uncertain as the absorption near the edge.", "The shift exceeds the gap that it corrects, so the strength of the absorption near the edge is uncertain. Where that absorption is strong, the index is uncertain too, even at long wavelengths. In a magnet one shift for all transitions is crude, and those within an ion's own shell, which colour many such crystals, are missing. r²SCAN+rVV10 misplaces the f levels of Ce, so the transitions from or to them are unreliable.", "The remaining notes are on the crystal's structure and ground state.", "The magnetic order is undecided, since the states that were compared may fill their orbitals differently."]}, "run_times": {"this_property": ["HSE06 single point with band energies (24 atoms, 12 k-points, bands at 7 k-points, spin-polarised): 12 min on 32 vCPUs (Intel Xeon).", "r²SCAN+rVV10 single point with independent-particle optics, 2 runs (24 atoms, 72 k-points, spin-polarised): 9.8 min (1 k-point for the optics, 104 empty bands) and 57 min (179 empty bands, k·p interpolation between the k-points) on 16 vCPUs (Intel Xeon).", "Together these used 24 vCPU-hours."]}}